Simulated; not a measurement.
{"formula": "SrZrBi2", "space_group": "R-3m", "property": "orbital make-up of the electronic states", "method": {"name": "r²SCAN+rVV10, with Löwdin's projections of the states", "program": "our DFT code", "known_error": "In our tests on 61 crystals, our DFT code and VASP agreed within 0.05 eV on a centre and 1 point on a share nine times in ten, but another choice of orbitals often changes a share by 10 to 60% of itself, and typically moves a centre by 0.1 eV, or by 0.3 for an early metal's d and 0.7 for a metal's p."}, "notes": ["Our DFT code projects the states on free atoms' orbitals, made orthogonal by Löwdin's method, and our own script averages over energy, so counts and shares are approximate.", "A shell's centre is the mean energy of the middle 80% of its filled states, over all its element's atoms, and its marks are the means around their 10% and 90% points. Its count includes its share of the bonds, so a formally empty shell has one too.", "Energies are from the Fermi level, and states are counted down to −17 eV. A shell may have gaps between its marks, so its centre is a mean and needn't be a level. Weight in a distant band can pull a mark far out, and the centre too.", "Densities of states are of both spins, and are converged to about 5%, except beside narrow peaks and in dips. Those at the Fermi level are averaged over about 0.1 eV, so beside a steep edge they take in its tail.", "The rest of the states lies in shells that aren't named, such as most elements' outer s, or in no orbital, as between the atoms. Most metals' empty p shells aren't projected on, so their neighbours' counts and shares take in part of that weight.", "The empty d shell of Sr is projected on for the shares, and not for the counts.", "The d shell of Sr is wide enough to take in part of the neighbours' states, so its weight at the Fermi level can be too high.", "These states are calculated without spin–orbit coupling, which would split Bi 6p."], "structure": {"cell": {"a": 4.363, "c": 23.074}, "sites": [["Sr", "3a", 0, 0, 0], ["Zr", "3b", 0, 0, 0.5], ["Bi", "6c", 0, 0, 0.2391]], "relaxed_in": "r²SCAN+rVV10", "starting_structure": "a calculated one from the Alexandria database"}, "values": {"filled_shells": {"Zr 4d": {"electrons_per_atom": 2.8, "centre_eV": -2.28, "lower_mark_eV": null, "upper_mark_eV": -0.9}, "Bi 6s": {"electrons_per_atom": 1.7, "centre_eV": -10.82, "lower_mark_eV": -11.3, "upper_mark_eV": -9.8}, "Bi 6p": {"electrons_per_atom": 4.1, "centre_eV": -2.3, "lower_mark_eV": -3.7, "upper_mark_eV": -1.0}}, "states_at_the_fermi_level_per_eV_per_atom": 0.21, "mean_states_per_eV_per_atom_in_ranges_from_the_fermi_level": {"−1.5 to 0 eV": 0.45, "−0.3 to 0 eV": 0.17, "0 to 0.3 eV": 0.25, "0 to 1.5 eV": 0.7}, "shares_at_the_fermi_level_percent": {"Zr 4d": 49, "Bi 6p": 31, "Sr 4d": 16, "the rest": 4}, "states_at_the_fermi_level_per_eV_per_atom_of_its_element": {"Sr 4d": 0.14, "Zr 4d": 0.4, "Bi 6s": 0.002, "Bi 6p": 0.13}}, "ground_state": {"method": "r²SCAN+rVV10", "program": "our DFT code", "energy_above_hull_meV_per_atom": 0, "magnetic_order": "none"}, "notes_on_the_results": {"notes": ["Part of Zr 4d lies far down, among the s bands, which pull its lower mark down to −6.1 eV, so that isn't given as a value.", "Within 1.5 eV of the Fermi level the density of states, per eV and atom and averaged over about 0.1 eV, is highest (2.23) at +1.45 eV. Within 1.5 eV of the Fermi level it is lowest (0.16) at −0.25 eV.", "The remaining notes are on the crystal's structure and ground state.", "Spin–orbit coupling takes the ground state's density of states at the Fermi level from 0.21 to 0.26 per eV per atom."]}, "run_times": {"this_property": ["Our DFT code, r²SCAN+rVV10 single point with density of states, 2 runs (4 atoms, 10×10×10 k-mesh, 18×18×18 k-mesh for the density of states): 19 to 22 s each on 16 vCPUs (AMD EPYC).", "Of these, the runs added for the analysis of the shells (methods run: r²SCAN+rVV10) used 5.9 vCPU-minutes.", "Of these, the runs added for the analysis of the Fermi level (methods run: r²SCAN+rVV10) used 5.1 vCPU-minutes.", "A calculation may also rest on runs that weren't added for it."]}}